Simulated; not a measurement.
{"formula": "Fr2TlMo3F12", "space_group": "R-3m", "property": "refractive index and optical absorption", "method": {"name": "r²SCAN+U by independent particles, moved to HSE06's gap, without excitons, local fields, phonons or spin–orbit coupling", "program": "dft", "known_error": "We have no test on magnets, and in our tests on 54 other crystals with direct gaps over 1.2 eV, it missed the refractive index measured below the gap by 3% on average."}, "notes": ["Spin–orbit coupling, which is left out, may change the gap and this spectrum.", "The onsets share the error of HSE06's gap. In our one test on a magnet of a 4d or 5d metal HSE06's gap was about 2 eV wider than the measured one, and in 44 magnetic insulators of 3d metals it missed by 0.7 eV on average.", "Coordinates of k are in the reciprocal axes of the conventional cell.", "The remaining notes are on the crystal's structure and ground state.", "Nearly all the compounds of Fr from which the hull is built are copies of like elements' compounds, so a missing competing phase is likelier than usual.", "The gap in r²SCAN+U may be too narrow, but a U on Mo or W can also open a gap in a crystal that is really a metal.", "r²SCAN+U can choose the wrong magnetic order, or give one to a crystal that really has none."], "caution": "Some of these results are doubtful; see the notes after them.", "structure": {"cell": {"a": 7.857, "c": 19.569}, "sites": [["Fr", "6c", 0, 0, 0.3824], ["Tl", "3a", 0, 0, 0], ["Mo", "9d", 0.5, 0, 0.5], ["F", "18h", 0.1303, 0.8697, 0.1538], ["F", "18h", 0.1494, 0.8506, 0.7304]], "relaxed_in": "r²SCAN+U (U = 2.7 eV on Mo)", "starting_structure": "a guess, made by putting other elements into another crystal's structure, with its cell estimated from like compounds, by learned potentials and a fit to DFT's volumes"}, "values": {"refractive_index_at_long_wavelengths": 1.64, "electronic_permittivity": 2.69, "refractive_index_at_589_nm": 1.66, "refractive_index_at_589_nm_by_polarisation": {"across c": 1.65, "along c": 1.69}, "birefringence_at_long_wavelengths": 0.038, "birefringence_at_589_nm": 0.041, "abbe_number": 39, "onset_of_direct_absorption_at_1_per_μm_eV": 4.36, "onset_above_band_gap_eV": 1.03, "onset_of_direct_absorption_at_10_per_μm_eV": 5.62, "direct_absorption_at_589_nm_per_μm": 0, "efficiency_of_an_ideal_solar_cell_0.5_μm_thick_by_direct_absorption_percent": 0.1}, "ground_state": {"method": "r²SCAN+U", "program": "dft", "energy_above_hull_meV_per_atom": 3, "magnetic_order": "ferrimagnetic", "kind_of_order_is_decided_in_this_method": false}, "notes_on_the_results": {"notes": ["Every transition is moved down by 0.18 eV, which makes the least direct gap 3.39 eV, as in HSE06. The band gap in HSE06 is 3.33 eV, and without a phonon or the flip of a spin nothing is absorbed between the two.", "The transition across r²SCAN+U's least direct gap, at the zone-boundary point k = (0, 0, 1.5), is forbidden or nearly so: its Kane energy 2|p|²/m is under 0.01 eV. The first transition at that point whose mean Kane energy is 1 eV or more lies 1.84 eV higher.", "Direct absorption that is under 1 per μm, but can still matter in a thick piece, begins at the least direct gap of 3.39 eV.", "Some polarisation reaches 1 per μm at 4.31 eV, and at 4.80 eV all of them do, a spread of 0.49 eV. By axis, it is first reached at 4.36 eV across c and 4.38 eV along c.", "Up to 10 eV, the mean ε₂, smoothed by 0.1 eV, has peaks of 1.2 at 6.6 eV and 2.4 at 8.4 eV.", "In a magnet one shift for all transitions is crude, and those within an ion's own shell, which colour many such crystals, are missing. Its magnetic order, with its orbitals, has less symmetry than the given structure, and so adds to any difference between polarisations. Domains, or warmth, would average that part out. With Tl, spin–orbit coupling could lower the edge by anything from almost nothing to about 1.2 eV, and no value from this spectrum is corrected for that. If p, d or f levels of Tl form a band edge, spin–orbit coupling mixes them, which can brighten a weak or forbidden transition, though not one that parity forbids, and can shrink the spread between polarisations.", "The order of its spins splits polarisations that the given structure makes alike, so the spread of the onsets is unsure, and the birefringence may owe something to that order.", "The remaining notes are on the crystal's structure and ground state.", "The magnetic order is undecided, since the lowest states are too close to rank with confidence.", "The gap depends on the order: in r²SCAN+U and on the same k-points, another state, with opposed spins and no net moment, has a gap that is 0.36 eV wider.", "In its magnetic order, a distortion strains the crystal by up to 0.3% and shifts atoms by up to 0.02 Å, which is averaged out in the structure that is given."]}, "run_times": {"this_property": ["HSE06 single point with band energies (18 atoms, 16 k-points, bands at 3 k-points, spin-polarised): 42 s on 32 vCPUs (Intel Xeon).", "PBEsol+U single point (18 atoms, 2×2×2 k-mesh, spin-polarised): 39 s on 4 vCPUs (Intel Xeon).", "HSE06 single point (18 atoms, 16 k-points, spin-polarised): 29 s on 16 vCPUs (Intel Xeon).", "r²SCAN+U single point with independent-particle optics, 2 runs (18 atoms, 128 k-points, spin-polarised): 75 s (1 k-point for the optics, 52 empty bands) and 18 min (83 empty bands, k·p interpolation between the k-points) on 16 vCPUs (Intel Xeon).", "Together these used 5.6 vCPU-hours."]}}